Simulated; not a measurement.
{"material": "amorphous Sr₄₉Si₃₇Sc₁₄ oxide", "family": "silicate, aluminate and oxynitride glasses", "design": {"Al": 0, "Mg": 0, "Sr": 49, "La": 0, "Y": 0, "Sc": 14, "Ta": 0, "Ti": 0, "nitrogen": 0}, "nominal_atomic_percent": {"Sr": 20.08, "Si": 15.16, "Sc": 5.74, "O": 59.02}, "method": "A learned potential (a NEP fitted to r²SCAN) cooled 16 melts of about 399 atoms from 3598 K at 7 K/ps in LAMMPS. Anions were kept from pairing in the melts, and any percentage of N in the name is of the anions. The densities and neighbours are the potential's, at 300 K, over the 16 that stayed amorphous. The mean coordination counts the anions around a cation, which lie within 2.75 Å of Sc, 2.1 Å of Si and 3.3 Å of Sr. The neighbours are counted in the same way. The rest are means over small cells, which the potential quenched faster. r²SCAN in the DFT code relaxed the atoms without spin, in a cell whose volume the potential had set, and HSE06 was run on the result. A gap lies between a cell's highest filled and lowest empty levels at Γ, so tail and defect states count. The formation energy is from the elements' crystals and O₂ and N₂ molecules, with no correction. The quench is many orders of magnitude faster than any real melt's, and the glass has no hydrogen or pores, so a deposited film may be denser or lighter. This composition may crystallise or unmix when it is really melted.", "check_against_measurements": {"summary": "This method's density was compared with 56 measurements on bulk silicate, aluminate and oxynitride glasses, of which 23 were new after the potential's last refit. It was 4% low on average and 11% low at worst, in the only glass with Ta, and a change between two glasses was off by 3.7% (root mean square). Only one glass had Ti, and every one with nitrogen also had Mg, Sr, Sc, Y or La. The number density is the same quantity over the known mean mass, so it has the same errors. No deposited film was compared, and nor was any gap, formation energy or coordination number.", "properties": {"density": {"bar": "met", "least_change_taken_as_resolved": "8%"}, "number density": {"bar": "met", "least_change_taken_as_resolved": "8%"}}}, "density_g_per_cm3": {"mean": 3.71, "standard_error": 0.007}, "atoms_per_nm3": {"mean": 65.956, "standard_error": 0.131}, "mean_coordination": {"mean": 5.623, "standard_error": 0.014}, "formation_energy_ev_per_atom": {"mean": -3.24, "standard_error": 0.006}, "r2scan_gap_ev": {"mean": 4.203, "standard_error": 0.072}, "hse06_gap_ev": {"mean": 5.234, "standard_error": 0.072}, "each_glass_density_g_per_cm3": [3.734, 3.689, 3.721, 3.704, 3.753, 3.731, 3.703, 3.667, 3.716, 3.684, 3.695, 3.684, 3.679, 3.744, 3.766, 3.694], "neighbours": {"Sc": {"O": {"number": 5.495, "distance_angstrom": 2.131}}, "Si": {"O": {"number": 4.001, "distance_angstrom": 1.642}}, "Sr": {"O": {"number": 6.885, "distance_angstrom": 2.659}}}, "small_cells": {"asked": 6, "relaxed": 6, "with_hse06": 6, "whose_relaxation_ended_early": 0, "with_crystalline_order": 0}, "run_times": ["a learned potential's quench at 7 K/ps in LAMMPS, 4 melts to a run, 4 runs (398 to 400 atoms): 3,008 to 3,203 s each on 4 vCPUs (AMD EPYC).", "a learned potential's quench of 6 small cells in LAMMPS (78 atoms): 189 s on 4 vCPUs (AMD EPYC).", "r²SCAN relaxation, 6 runs (78 to 83 atoms): 45 to 90 s each on 16 vCPUs (Intel Xeon).", "r²SCAN single point, 6 runs (78 to 83 atoms): 7 to 15 s each on 16 vCPUs (Intel Xeon).", "HSE06 single point, 6 runs (78 to 83 atoms): 20 to 43 s each on 16 vCPUs (AMD EPYC, Intel Xeon)."]}